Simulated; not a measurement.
{"material": "amorphous Si₂Ta₂O₉ on Si₃Ge", "family": "amorphous insulators on silicon, germanium and other cubic channels", "design": {"channel": "Si3Ge", "host": "Ta", "guest": "Si", "share": 0.5, "nitrogen": 0}, "what": "one cell of amorphous Si₂Ta₂O₉", "formula": "Ta16O72Si16", "method": "Quenched from the melt with the learned potential PET-MAD, which also gave the vibrations, and relaxed with its cell in r²SCAN (our DFT code). The gap with vibrations is from one snapshot, so its difference from the gap at rest is noisy. A gap is at Γ. It passes over one filled level for every 20 anions, and up to as many empty ones that are spread over fewer than ten atoms. The optical permittivity is from r²SCAN in VASP.", "check_against_measurements": {"summary": "This method failed its check, against internal photoemission from one group on 12 channels and photoemission from seven groups on silicon. Between channels, a change in the insulator's conduction edge over the channel's valence edge was 0.68 eV off (root mean square), where 0.5 was allowed and predicting no change gives 0.70. A change of insulator was 0.69 eV off for electrons, against 0.64, and 0.87 for holes, against 0.92. Without silica, both were about twice as far off as predicting no change. Against internal photoemission, the conduction edges of insulators other than silica lay 0.5 eV too low on silicon, on average, and 0.5 eV too high on germanium. Barriers for holes were 0.7 eV too high on average, and Al₂O₃'s and HfO₂'s on silicon 0.9 to 2.3 eV too high. Nine of the alloy channels weren't compared, SiGe among them. The channel's gap, which the barrier for electrons subtracts, is unchecked, as are the density, the permittivity and the bonds.", "properties": {}}, "caveats": ["By our own rule, a cell is partly crystallised if its cations' strongest Bragg peak is over half a perfect crystal's. Glassy ones have 0.15 to 0.4 of it, and some lie between.", "The hybrid's gaps of these glasses can miss those of real films by about 2 eV either way. Silica's is 9.9 eV against a measured 8.9 (Afanas'ev and Stesmans, 2000)."], "quench_ps": 13.8, "partly_crystallised": false, "density_g_cm3": 4.736, "optical_permittivity_zz": 3.028, "gap_ev": {"r2scan": 4.08, "hse06": 5.198, "dielectric_dependent_pbe0": 6.752, "dielectric_dependent_pbe0_with_vibrations": 6.386}, "cations": {"Si": {"anions_around": 4.062, "median_bond_angstrom": 1.62}, "Ta": {"anions_around": 5.438, "median_bond_angstrom": 1.939}}, "largest_force_left_ev_angstrom": 0.018, "structure_from_learned_potential": {"lattice_angstrom": [[11.59, 0.0, 0.0], [0.0, 11.59, 0.0], [0.0, 0.0, 11.59]], "sites_fractional": [["O", 0.3712, 0.0682, 0.3828], ["Si", 0.4243, 0.4057, 0.1785], ["Ta", 0.4829, 0.063, 0.2534], ["O", 0.9763, 0.4734, 0.2153], ["Si", 0.4645, 0.6699, 0.8707], ["O", 0.2402, 0.6388, 0.9948], ["O", 0.8052, 0.17, 0.7984], ["Si", 0.5088, 0.4167, 0.9136], ["O", 0.1145, 0.4089, 0.6147], ["O", 0.6447, 0.4151, 0.8782], ["Ta", 0.0653, 0.2931, 0.5041], ["O", 0.3254, 0.183, 0.676], ["O", 0.6378, 0.7285, 0.179], ["O", 0.2957, 0.353, 0.1874], ["O", 0.1673, 0.0141, 0.5585], ["Ta", 0.7408, 0.1733, 0.1206], ["O", 0.1845, 0.1628, 0.9516], ["O", 0.353, 0.0867, 0.1407], ["Ta", 0.7259, 0.4191, 0.5654], ["O", 0.9029, 0.4024, 0.4799], ["O", 0.1019, 0.3945, 0.3687], ["Si", 0.8303, 0.0578, 0.8848], ["O", 0.1844, 0.5073, 0.8129], ["O", 0.7222, 0.9423, 0.1875], ["O", 0.2117, 0.2246, 0.4901], ["O", 0.9069, 0.1426, 0.1369], ["O", 0.1922, 0.5567, 0.2268], ["O", 0.4418, 0.5325, 0.8695], ["O", 0.953, 0.2969, 0.9304], ["O", 0.8295, 0.7183, 0.8763], ["Ta", 0.7044, 0.8115, 0.8306], ["Ta", 0.0335, 0.1844, 0.011], ["Ta", 0.4128, 0.9125, 0.7669], ["O", 0.6579, 0.4145, 0.4166], ["O", 0.1781, 0.8061, 0.4935], ["O", 0.7407, 0.0742, 0.9877], ["O", 0.762, 0.8574, 0.4032], ["Ta", 0.7992, 0.9103, 0.5569], ["O", 0.595, 0.6865, 0.8309], ["Si", 0.815, 0.8843, 0.2776], ["O", 0.5955, 0.1048, 0.3697], ["O", 0.0862, 0.2453, 0.1682], ["O", 0.4386, 0.7282, 0.9969], ["O", 0.7472, 0.805, 0.6638], ["O", 0.903, 0.9896, 0.2936], ["Ta", 0.4384, 0.3045, 0.6771], ["Si", 0.311, 0.7426, 0.055], ["O", 0.0294, 0.6261, 0.9351], ["O", 0.9641, 0.0635, 0.9249], ["Ta", 0.2571, 0.0316, 0.0281], ["Si", 0.6249, 0.859, 0.1253], ["O", 0.1312, 0.4416, 0.0273], ["Ta", 0.7658, 0.6288, 0.1982], ["Ta", 0.028, 0.0852, 0.262], ["O", 0.6473, 0.8531, 0.9894], ["Si", 0.1469, 0.551, 0.9404], ["O", 0.5141, 0.3354, 0.2595], ["O", 0.7269, 0.2058, 0.5519], ["Ta", 0.7985, 0.3508, 0.867], ["O", 0.0648, 0.6211, 0.4383], ["O", 0.4759, 0.401, 0.0477], ["O", 0.8528, 0.0459, 0.6285], ["O", 0.3468, 0.0051, 0.8829], ["O", 0.1152, 0.9758, 0.3498], ["Ta", 0.3082, 0.0947, 0.5359], ["Si", 0.3103, 0.6168, 0.2674], ["O", 0.5795, 0.1386, 0.1462], ["O", 0.8653, 0.495, 0.8591], ["Si", 0.8357, 0.185, 0.6508], ["O", 0.9663, 0.8896, 0.5152], ["O", 0.5089, 0.9151, 0.1899], ["Ta", 0.1347, 0.4061, 0.1902], ["Si", 0.6468, 0.3779, 0.2847], ["O", 0.4184, 0.5363, 0.2305], ["Si", 0.2093, 0.4893, 0.6763], ["Si", 0.0977, 0.9197, 0.48], ["Si", 0.8922, 0.6105, 0.9326], ["O", 0.0062, 0.1872, 0.3815], ["O", 0.3841, 0.7513, 0.7841], ["O", 0.7415, 0.5619, 0.6023], ["O", 0.3807, 0.9615, 0.6195], ["Si", 0.618, 0.1209, 0.5084], ["O", 0.3347, 0.4261, 0.6549], ["O", 0.6523, 0.9942, 0.5523], ["Ta", 0.9648, 0.5106, 0.374], ["O", 0.4979, 0.1767, 0.5606], ["O", 0.1117, 0.0364, 0.1144], ["O", 0.2976, 0.6386, 0.4042], ["O", 0.3217, 0.7344, 0.1936], ["Si", 0.1883, 0.6691, 0.4873], ["O", 0.7359, 0.2755, 0.2535], ["O", 0.8072, 0.9391, 0.826], ["O", 0.8265, 0.5914, 0.348], ["O", 0.4564, 0.3085, 0.838], ["O", 0.5766, 0.3801, 0.6366], ["O", 0.9677, 0.2215, 0.6137], ["O", 0.2532, 0.8669, 0.0316], ["O", 0.8346, 0.5916, 0.0582], ["O", 0.2125, 0.6138, 0.6129], ["O", 0.8619, 0.7692, 0.2163], ["O", 0.807, 0.3365, 0.697], ["O", 0.7501, 0.2956, 0.0204], ["O", 0.6744, 0.4911, 0.2062], ["O", 0.5669, 0.9186, 0.7813]]}, "structure_after_r2scan": {"lattice_angstrom": [[11.457, 0.267, 0.32], [0.267, 12.024, -0.215], [0.32, -0.215, 11.464]], "sites_fractional": [["O", 0.3732, 0.0657, 0.3863], ["Si", 0.4187, 0.4217, 0.1748], ["Ta", 0.491, 0.0501, 0.258], ["O", 0.9581, 0.5057, 0.23], ["Si", 0.4704, 0.673, 0.8643], ["O", 0.2313, 0.6517, 0.9817], ["O", 0.8069, 0.1659, 0.7987], ["Si", 0.5024, 0.4208, 0.9049], ["O", 0.1077, 0.4135, 0.609], ["O", 0.6415, 0.4013, 0.8749], ["Ta", 0.063, 0.2975, 0.4974], ["O", 0.3134, 0.1856, 0.6804], ["O", 0.6654, 0.7183, 0.1801], ["O", 0.2893, 0.3705, 0.1893], ["O", 0.164, 0.0143, 0.5646], ["Ta", 0.7406, 0.1786, 0.1258], ["O", 0.1878, 0.15, 0.9524], ["O", 0.3638, 0.0692, 0.1405], ["Ta", 0.721, 0.4161, 0.571], ["O", 0.8945, 0.4083, 0.4897], ["O", 0.0886, 0.4004, 0.3629], ["Si", 0.8325, 0.0552, 0.8824], ["O", 0.2051, 0.4962, 0.8062], ["O", 0.739, 0.9206, 0.1871], ["O", 0.2072, 0.2205, 0.4895], ["O", 0.9066, 0.1397, 0.1459], ["O", 0.1742, 0.5707, 0.2282], ["O", 0.4511, 0.5404, 0.8625], ["O", 0.9571, 0.2877, 0.9217], ["O", 0.8334, 0.7063, 0.861], ["Ta", 0.7123, 0.8085, 0.8296], ["Ta", 0.0316, 0.183, 0.011], ["Ta", 0.4202, 0.9046, 0.7584], ["O", 0.6508, 0.4264, 0.4245], ["O", 0.1798, 0.8054, 0.512], ["O", 0.7413, 0.0763, 0.9931], ["O", 0.7604, 0.8542, 0.4113], ["Ta", 0.801, 0.9111, 0.5611], ["O", 0.6039, 0.6905, 0.8278], ["Si", 0.8233, 0.8719, 0.2847], ["O", 0.6052, 0.0862, 0.3716], ["O", 0.0697, 0.2821, 0.14], ["O", 0.4327, 0.7306, 0.9933], ["O", 0.7585, 0.8013, 0.6599], ["O", 0.8962, 0.9826, 0.3074], ["Ta", 0.4306, 0.3011, 0.6718], ["Si", 0.2987, 0.7484, 0.0483], ["O", 0.0318, 0.6187, 0.8982], ["O", 0.9649, 0.0627, 0.9235], ["Ta", 0.2654, 0.0279, 0.0285], ["Si", 0.6417, 0.8425, 0.1313], ["O", 0.1315, 0.4637, 0.0244], ["Ta", 0.7965, 0.6192, 0.208], ["Ta", 0.0218, 0.0683, 0.2714], ["O", 0.6543, 0.8457, 0.9924], ["Si", 0.1525, 0.5564, 0.9279], ["O", 0.5129, 0.366, 0.2574], ["O", 0.7272, 0.1986, 0.5466], ["Ta", 0.8004, 0.3426, 0.8671], ["O", 0.0569, 0.6287, 0.4584], ["O", 0.469, 0.4073, 0.0409], ["O", 0.8583, 0.0469, 0.6228], ["O", 0.3579, 0.9978, 0.882], ["O", 0.1149, 0.9667, 0.3563], ["Ta", 0.3036, 0.0926, 0.5446], ["Si", 0.2922, 0.6285, 0.2595], ["O", 0.5793, 0.1389, 0.159], ["O", 0.8616, 0.4828, 0.8581], ["Si", 0.8343, 0.1811, 0.6457], ["O", 0.9691, 0.8844, 0.5178], ["O", 0.5221, 0.903, 0.1989], ["Ta", 0.1273, 0.4224, 0.1847], ["Si", 0.6463, 0.3939, 0.2886], ["O", 0.4059, 0.5527, 0.2123], ["Si", 0.2092, 0.4848, 0.6648], ["Si", 0.1015, 0.9172, 0.4889], ["Si", 0.895, 0.6011, 0.9168], ["O", 0.0134, 0.1912, 0.3685], ["O", 0.3921, 0.7508, 0.7766], ["O", 0.723, 0.549, 0.6298], ["O", 0.3846, 0.9646, 0.6172], ["Si", 0.6214, 0.1154, 0.5099], ["O", 0.3327, 0.4166, 0.6242], ["O", 0.6523, 0.9984, 0.5669], ["Ta", 0.9554, 0.5245, 0.3972], ["O", 0.4947, 0.1737, 0.5589], ["O", 0.1163, 0.0509, 0.1271], ["O", 0.2891, 0.6438, 0.3996], ["O", 0.2966, 0.7425, 0.189], ["Si", 0.1829, 0.6719, 0.4968], ["O", 0.7278, 0.2819, 0.2589], ["O", 0.8094, 0.9374, 0.8248], ["O", 0.8163, 0.6044, 0.3786], ["O", 0.4375, 0.3222, 0.834], ["O", 0.5719, 0.367, 0.6402], ["O", 0.9669, 0.2193, 0.6006], ["O", 0.2433, 0.8719, 0.0262], ["O", 0.8532, 0.5965, 0.0519], ["O", 0.2113, 0.6091, 0.6149], ["O", 0.8861, 0.7571, 0.2329], ["O", 0.8008, 0.3246, 0.6953], ["O", 0.7489, 0.2931, 0.0238], ["O", 0.6964, 0.4951, 0.2135], ["O", 0.5732, 0.9092, 0.7781]]}, "run_times": ["r²SCAN and HSE06 on the channel's crystal in our DFT code (8 atoms): 120 s on 16 vCPUs (Intel Xeon).", "melt, quench and vibrations of the glass with PET-MAD, 6 runs (104 atoms): 1,718 to 2,191 s each on 4 vCPUs (AMD EPYC).", "r²SCAN relaxation of the glass in our DFT code, 6 runs (104 atoms): 182 to 539 s each on 16 vCPUs (AMD EPYC, Intel Xeon).", "levels of the glass in our DFT code, once with HSE06 and twice with dielectric-dependent PBE0, 6 runs (104 atoms): 229 to 577 s each on 16 vCPUs (AMD EPYC, Intel Xeon).", "melt and quench of the insulator on the channel with PET-MAD, 10 runs (221 atoms): 585 to 1,958 s each on 16 vCPUs (AMD EPYC, Intel Xeon).", "r²SCAN relaxation of the stack in our DFT code, 10 runs (221 atoms): 124 to 564 s each on 16 vCPUs (AMD EPYC, Intel Xeon)."]}